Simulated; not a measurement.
{"formula": "YScSe3", "space_group": "C2/m", "property": "point defect", "of": {"defect": "Zr on Sc's site", "site": ["Sc", "2a", 0, 0, 0]}, "method": {"name": "DD-RSH-CAM supercell at one k-point, with the atoms held where r²SCAN+rVV10 left them after a search in PBEsol, and corrected for its size", "program": "VASP 6.6.1, with our DFT code for the band gap and the permittivities, and pydefect 0.10.1 for the correction", "known_error": "Seventeen donors' levels were 0.19 eV from measured ones on average, but the six deeper than 0.1 eV were 0.4 off and the worst 1.7."}, "notes": ["Charges from +1 to −3 were calculated, in a supercell of 50 atoms whose images lie 11.0 Å apart. There, at one mean-value k-point, away from Γ, VASP relaxed 19 defect structures with PBEsol, and then, with r²SCAN+rVV10, the best at each charge that the defect held. A relaxation stops, often at its first step in the second functional, once it is predicted to gain under 4 meV more in the first or 8 meV in the second, and that gain is counted. One that runs out of steps may have up to 50 meV left. The size correction (after Kumagai and Oba) uses a static permittivity of 18 to 26 by axis. Of two sites it is on the one that is lowest at a charge of +1, by 0.02 eV in PBEsol. Its other charges were started only there, and on another site its levels may differ.", "VASP then ran DD-RSH-CAM on three of the defect's structures and on the perfect cell, with the atoms held. Those are the states that were stable in r²SCAN or might become so, with any other spin that lay lowest in PBEsol but that neither of the two could hold, and the hybrid hasn't tested any other charge. The valence-band top is the perfect cell's highest level, moved by r²SCAN's step from its k-point to the true top, and the gap of 1.7 eV is DD-RSH-CAM's by our DFT code. DD-RSH-CAM's share of exact exchange falls from 100% at short range to 13% at long range, which is the inverse of the crystal's electronic permittivity, and is half way between at 0.4 Å.", "Only the nearest neighbours are listed, so longer bonds may be left out."], "caution": "Some of these results are doubtful; see the notes after them.", "values": {"host_band_gap_eV": 1.7, "stable_charges": [1, 0], "transition_levels": [{"charges": "+1/0", "above_valence_band_eV": 1.59, "below_conduction_band_eV": 0.12}]}, "structure": {"cell": {"a": 6.822, "b": 12.063, "c": 6.68, "beta": 109.79}, "sites": [["Y", "4g", 0, 0.3318, 0], ["Sc", "2a", 0, 0, 0], ["Sc", "2d", 0, 0.5, 0.5], ["Se", "4i", 0.25, 0, 0.743], ["Se", "8j", 0.244, 0.156, 0.2535]], "relaxed_in": "r²SCAN+rVV10", "starting_structure": "a calculated one from the Alexandria database"}, "ground_state": {"method": "r²SCAN+rVV10", "program": "our DFT code", "energy_above_hull_meV_per_atom": 25, "magnetic_order": "none"}, "notes_on_the_results": {"notes": ["As the Fermi level rises through the gap, the defect's charge goes from +1 to 0. (+1/0) lies 1.59 eV above the valence-band top and 0.12 eV below the conduction-band bottom. No negative state was found to be stable in the gap (though the crossing (0/−1) lies only 0.15 eV inside the conduction band).", "Counting from the valence-band top, the study from r²SCAN+rVV10's energies, in HSE06's gap of 1.4 eV, has (+1/0) at 1.26 eV. That puts (+1/0) 0.18 eV below HSE06's conduction-band bottom.", "At a charge of +1, it has 6 Se at 2.68 to 2.75 Å, where Sc had 6 Se at 2.70 to 2.80 Å. At a charge of 0, with one unpaired electron and 58% of the atoms' spin on one Zr, it has 6 Se at 2.72 to 2.77 Å, where Sc had 6 Se at 2.70 to 2.80 Å.", "Where Zr has a partly filled d or f shell, its levels are less sure, since its structures and spins come from semilocal functionals, and a hybrid too can misplace such a shell. At a charge of −1 the extra electrons spread widely from each of the search's usual starting structures that settled in PBEsol, whose conduction band lies too low. So four distorted starting structures were relaxed again at a k-point where that band lies 0.38 eV higher. None gave a settled structure with those electrons localised in the gap. A DX centre isn't ruled out.", "The remaining notes are on the crystal's structure and ground state.", "At its size, the gap in r²SCAN+rVV10 is typically 20 to 40% too narrow, by our tests, and can be under half the real one."]}, "run_times": {"this_property": ["Our DFT code, r²SCAN DFPT permittivity and Born charges with their ground state (10 atoms, 4×4×4 k-mesh, further k-points of its own for the field's response): 97 s on 16 vCPUs (Intel Xeon).", "Our DFT code, RPA@r²SCAN dielectric matrix at one q-point with its ground state (10 atoms, 3 k-points, 1,079 empty bands, 150 eV screening cutoff): 24 s on 16 vCPUs (Intel Xeon).", "Our DFT code, DD-RSH-CAM single point (10 atoms, 4×4×4 k-mesh): 4.2 min on 16 vCPUs (Intel Xeon).", "Our DFT code, r²SCAN single point, 2 runs (10 atoms): 8 s (36 k-points) and 21 s (180 k-points) on 4 vCPUs (AMD EPYC).", "Our DFT code, r²SCAN single point with band energies, 3 runs (10 atoms): from 12 s (80 k-points, bands at 4 k-points) to 25 s (36 k-points, bands at 68 k-points) on 4 vCPUs (AMD EPYC), summing to 50 s.", "Our DFT code, HSE06 single point (10 atoms, 4×4×4 k-mesh): 78 s on 16 vCPUs (AMD EPYC).", "Our DFT code, r²SCAN DFPT Γ-point phonons, permittivity and Born charges with their ground state (10 atoms, 4×4×4 k-mesh, further k-points of its own for the field's response): 65 s on 16 vCPUs (AMD EPYC).", "pydefect, finite-size charge corrections, 23 runs: 2 to 4 s each on 4 vCPUs, summing to 63 s.", "Its runs, timed or not, include those on the perfect crystal, and the semilocal search for the defect's structures."]}}